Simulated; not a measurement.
{"material": "amorphous In₆₈Sn₂₆W₆ oxide", "nominal_atomic_percent": {"In": 25.0, "O": 63.24, "Sn": 9.56, "W": 2.21}, "how_its_cells_were_made": "The learned potential PET-MAD-S 1.6 cooled 6 melts of about 102 atoms (starting temperature 3200 to 3800 K) at 73 to 230 K/ps, with its pressure corrected to DFT's, to 45% of their starting temperature, and then to 300 K in a few ps. VASP, in r²SCAN+rVV10 without spin, then relaxed each glass's atoms and volume at 0 K. Springs kept the hot anions from pairing. So fast a quench leaves more disorder than a real glass has, and the composition may really crystallise or unmix.", "cells": 6, "density": {"method": "The volume that VASP's r²SCAN+rVV10 gave after the learned potential's quench.", "known_error": "It was 4% from the measured density (root mean square) in 45 oxide glasses and dense films.", "g_per_cm3": 6.85}, "thermal_conductivity": {"method": "Calculated by the harmonic theory of Allen and Feldman, in r²SCAN+rVV10 without spin, by our plane-wave PAW DFT code. That relaxed each cell's atoms again at its volume, to 0.003 eV/Å, and found its force constants by perturbation theory, at 500 eV and Γ. They were interpolated to 4×4×4 wavevectors, with the long-ranged forces of the Born charges. A mode's diffusivity sums its couplings to the others by the heat flux, and we gave that sum's delta function a Gaussian's standard deviation of 0.98 to 1 meV, which is four spacings of the lower half of the modes. The modes have Bose–Einstein statistics, and the structure is frozen at every temperature. Anharmonicity, the long free paths of sound waves, any electrons' heat and a film's interfaces are left out.", "known_error": "It usually reads low, and it failed its check on films. For about 55 bulk oxide glasses at room temperature, it gave a median 0.8 of the measured value, and 0.65 to 1.1 for eight in ten. About a quarter of those were measured as diffusivities, which we multiplied by our own heat capacities. For 19 oxide and nitride films the median was 0.8 too, but that range was 0.5 to 1.6, and it predicted the changes between one laboratory's films no better than assuming none. In–Zn and In–Ga–Zn oxides read 0.45 to 0.75, and no oxide of Hf or Zr could be checked. Other temperatures are nearly unchecked, and the cold values can be much lower still, as Si₃N₄'s was at 100 K.", "numerical_tests": "In tests on three to fourteen oxide cells each, other k-points, a higher cutoff or HSE06 moved the value at 300 K by under 2%. Twice the atoms moved Al₂O₃'s by 2%, and SiO₂'s by −1 ± 8%. VASP's force constants, with our own sum, agreed within 3% in two cells.", "cautions": ["Some of these results are doubtful; see the notes after them."], "at_300_k_w_per_m_k": 0.763, "its_standard_error_over_the_cells": 0.005, "by_cell_at_300_k_w_per_m_k": {"1": 0.756, "2": 0.778, "3": 0.776, "4": 0.751, "5": 0.758, "6": 0.757}, "thermal_diffusivity_at_300_k_mm2_per_s": 0.311, "by_temperature_w_per_m_k": {"100 K": 0.426, "150 K": 0.56, "200 K": 0.653, "250 K": 0.718, "300 K": 0.763, "400 K": 0.817, "500 K": 0.846, "600 K": 0.864}, "notes_on_the_results": {"cautions": ["In cell 2, the Bragg reflections are near or over our limit for a glass, so there may be some crystalline order.", "In cell 2, some interpolated modes away from Γ are imaginary, and are left out."]}}, "minimum_thermal_conductivity": {"method": "Cahill and Pohl's formula, for comparison, with the speeds of sound from Voigt's averages of VASP's r²SCAN+rVV10 elastic constants. For those a learned potential proposed how the ions follow a strain.", "known_error": "For about 75 oxides and nitrides, the value at 300 K was a median 1.0 times the measured one, and 0.7 to 1.6 for eight in ten. Such cells' Young's moduli average about a fifth under the measured ones, so the speeds are probably a tenth low.", "longitudinal_and_transverse_speeds_km_per_s": [4.85, 2.43], "at_300_k_w_per_m_k": 0.88, "at_high_temperature_w_per_m_k": 0.97}, "thermodynamics": {"method": "Our harmonic sums over the same r²SCAN+rVV10 modes of our DFT code, at constant volume.", "known_error": "They weren't checked against measurements. They leave out anharmonicity, expansion, the glass transition and the configurational entropy.", "heat_capacity_j_per_g_k": {"100 K": 0.16, "150 K": 0.232, "200 K": 0.288, "250 K": 0.328, "300 K": 0.358, "400 K": 0.395, "500 K": 0.415, "600 K": 0.428}, "vibrational_entropy_at_300_k_j_per_k_and_mole_of_atoms": 21.7, "zero_point_energy_mev_per_atom": 63.7}, "vibrations": {"method": "Our sums over the same harmonic r²SCAN+rVV10 modes and Allen–Feldman diffusivities of our DFT code, with the cells pooled. A participation ratio is 1 where all atoms share a mode's energy equally.", "known_error": "They weren't checked against measurements. In four cells of various glasses, VASP's wavenumbers agreed within about 5 cm⁻¹ (root mean square). So small a cell describes the lowest band poorly, and overstates a localised mode's participation ratio.", "columns": ["per cent of the modes", "their mean diffusivity in mm²/s", "per cent of the conductivity at 300 K", "their mean participation ratio at Γ", "per cent of the infrared intensity at Γ, by the Born charges of every cell"], "by_wavenumber_per_cm": {"0 to 50": [2.1, 0.755, 6.5, 0.16, 0.3], "50 to 100": [9.4, 0.457, 17.6, 0.27, 1.3], "100 to 150": [11.4, 0.415, 18.9, 0.32, 2.4], "150 to 200": [9.9, 0.364, 14.0, 0.36, 3.9], "200 to 250": [8.6, 0.261, 8.4, 0.37, 5.3], "250 to 300": [7.2, 0.194, 5.0, 0.33, 8.8], "300 to 350": [6.6, 0.215, 4.8, 0.27, 9.8], "350 to 400": [6.6, 0.244, 5.1, 0.28, 12.6], "400 to 450": [6.2, 0.27, 5.0, 0.27, 12.6], "450 to 500": [6.4, 0.268, 4.7, 0.27, 12.2], "500 to 550": [6.3, 0.25, 3.9, 0.25, 9.2], "550 to 600": [5.4, 0.231, 2.8, 0.22, 5.5], "600 to 650": [5.1, 0.181, 1.9, 0.18, 4.8], "650 to 700": [3.8, 0.134, 1.0, 0.12, 3.5], "700 to 750": [2.7, 0.085, 0.4, 0.07, 2.7], "750 to 800": [1.0, 0.062, 0.1, 0.04, 2.3], "800 to 850": [0.7, 0.042, 0.0, 0.04, 1.8], "850 to 900": [0.1, 0.001, 0.0, 0.03, 0.1], "900 to 950": [0.5, 0.011, 0.0, 0.03, 0.7], "950 to 1000": [0.1, 0.003, 0.0, 0.01, 0.1]}}, "dielectric_response": {"method": "Perturbation theory in r²SCAN+rVV10 by our DFT code, on a shifted 2×2×2 mesh, with the ions' part from the harmonic modes at Γ. One soft mode can dominate that part in a cell, so these are medians over every cell.", "known_error": "These weren't themselves checked against measurements. In 356 oxide cells both constants were a median 2% above those of a method in VASP, whose static constant erred by about 25% against measured oxides. That one was 1.6 to 1.8 times too high for five of nine films with much La or Zr, and only 0.4 to 0.6 of the four highest measured constants, those of Nb₂O₅, SrTa₂O₆, LaLuO₃ and a bismuth borate.", "electronic_dielectric_constant": 4.43, "static_dielectric_constant": 16.0, "mean_born_charges_e": {"In": 3.35, "O": -2.13, "Sn": 4.07, "W": 5.75}}, "notes_on_the_results": {"remarks": ["2 of the 6 melts showed Bragg peaks at first, and ended amorphous only when cooled again, faster."]}, "run_times": ["r²SCAN+rVV10 relaxation, perturbation theory with a field and Allen–Feldman sums in our DFT code, 6 runs (99 to 103 atoms): 608 to 754 s each on 16 vCPUs (AMD EPYC)."]}